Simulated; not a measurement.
{"formula": "Mo5Ge3", "space_group": "I4/mcm", "property": "dilute substitutional solute", "of": {"solute": "Ca"}, "method": {"name": "r²SCAN supercell, relaxed in a fixed cell and corrected for its strain", "program": "dft", "known_error": "In pure non-magnetic metals, plain r²SCAN missed 22 measured heats of solution by 0.13 eV on average and up to 0.5, 32 changes of volume by 0.6 Å³ and up to 3.8, with transition metals' the worst, and 18 bindings with a vacancy by 0.07 eV and up to 0.2, and all three heats at saturation were 0.3 to 0.7 eV too high; no compound was checked."}, "notes": ["One atom of Ca took the place of one of Mo or Ge in a supercell of 48 atoms that repeats every 9.8 Å, and the atoms were relaxed in the fixed cell. Each of four unlike sites was calculated.", "An element's sites are numbered in the order in which the structure lists them."], "values": {"replaces": "Mo", "site": ["Mo", "16k", 0.0775, 0.23, 0], "heat_of_solution_from_its_element_eV": 0.52, "chemical_potential_of_the_replaced_atom_for_that_heat_from_its_element_eV": -0.16, "heat_of_solution_at_saturation_eV": 1.93, "change_of_volume_Å3_per_solute_atom": 8.2}, "structure": {"cell": {"a": 9.847, "c": 4.958}, "sites": [["Mo", "4b", 0, 0.5, 0.25], ["Mo", "16k", 0.0775, 0.23, 0], ["Ge", "4a", 0, 0, 0.25], ["Ge", "8h", 0.1678, 0.6678, 0]], "relaxed_in": "r²SCAN", "starting_structure": "a calculated one from the Materials Project"}, "ground_state": {"method": "r²SCAN", "program": "dft", "energy_above_hull_meV_per_atom": 47, "magnetic_order": "none"}, "notes_on_the_results": {"notes": ["Its heat of solution on Mo2 is 0.52 eV, counted from fcc Ca (space group Fm-3m). By these energies the host lies above a mixture of other phases, and so can't grow in equilibrium. The conditions that those would set stand in for its growth, with a chemical potential, counted from the element at 0 K, of −0.16 eV for Mo. The heat would be 1.84 eV on Mo1, 3.53 eV on Ge2 and 4.11 eV on Ge1. At saturation the heat on Mo2 is 1.93 eV, with chemical potentials, counted from the elements at 0 K, of −1.41 eV for Ca and −0.16 eV for Mo, in equilibrium with solid MoGe₂ from the Materials Project and solid CaGe₂ from the Materials Project. The higher the heat at saturation, the less dissolves. The host lies 47 meV per atom above its competing phases of other formulas, and is taken as level with them for the chemical potentials, which is a convention: setting them by the host and some of those phases could move a heat by many times that much.", "With the Ca on Mo2, relaxing moves the nearest atoms: 6 Ge by 0.05 Å outwards on average; 5 Mo by 0.01 to 0.15 Å outwards. The Ca ends 0.05 Å off the site, and as nearest neighbours has 6 Ge at 2.64 to 2.86 Å and 5 Mo at 2.84 to 3.09 Å. By the cell's stress and the host's bulk modulus, each atom of Ca would swell the crystal by 8.2 Å³, or 54% of a mean atom's volume. For the fixed cell's strain, 0.04 eV has been taken off its energy there. This state has no moments, and no run started with one on the solute.", "On Mo1 the Ca would change the volume by +6.5 Å³, and has 2 Mo at 2.53 Å and 4 Ge at 2.68 Å. On Ge2 it would change the volume by +10.0 Å³, and has 10 Mo at 2.66 to 2.93 Å and 2 Ge at 3.07 Å. On Ge1 it would change the volume by +12.0 Å³, and has 2 Ge at 2.53 Å and 8 Mo at 2.81 Å.", "No site between the atoms was calculated. Each cell was relaxed again after the Ca had been pushed 0.3 Å off its place, so that no symmetry could hold it. That gained no more than 0.02 eV. A lower form may still have been missed. Zero-point motion and the entropy of vibrations are left out."]}, "run_times": {"this_property": ["Choice of a supercell: 2 s on 16 vCPUs (AMD EPYC).", "r²SCAN single point (16 atoms, 600 k-points): 4.1 min on 4 vCPUs (Intel Xeon 6975P-C).", "r²SCAN single point, 10 runs: from 38 s (48 atoms, 3×3×3 k-mesh, spin-polarised) to 2.8 min (48 atoms, 200 k-points) on 16 vCPUs (AMD EPYC), summing to 13 min.", "r²SCAN relaxation in a fixed cell, 12 runs (48 atoms, 3×3×3 k-mesh): from 23 s (4 steps) to 81 s (6 steps) on 16 vCPUs (AMD EPYC), summing to 9.4 min.", "Together these used 6.2 vCPU-hours.", "Its runs, timed or not, include those on the perfect crystal, but not any shared ones behind its elements' energies and its competing phases."]}}